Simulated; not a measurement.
{"formula": "ScIrPtGa", "space_group": "Pmmm", "property": "plasma frequency and Fermi velocity", "method": {"name": "r²SCAN", "program": "The DFT code and BoltzTraP2 26.3.1", "known_error": "In our tests on 28 metals, its plasma frequencies missed the measured ones by 13% in the median and were mostly too high, most of all in the magnets Fe and FeSn, at 1.7 and 2.6 times the measured."}, "notes": ["BoltzTraP2 interpolated the bands from 1296 irreducible k-points. The sums over the Fermi surface are at 300 K, without spin–orbit coupling. The plasma frequency is Drude's, unscreened. All electrons are taken to have one mean free path λ, which isn't calculated. Correlations that make electrons heavier are left out."], "values": {"plasma_frequency_eV": 5.67, "rms_fermi_velocity_1e5_m_per_s": 6.85, "resistivity_times_mean_free_path_1e-16_ohm_m2": 11.2, "lowest_plasma_frequency_eV": 4.29, "highest_plasma_frequency_eV": 7.72, "resistivity_times_mean_free_path_along_best_axis_1e-16_ohm_m2": 6.41, "resistivity_times_mean_free_path_along_worst_axis_1e-16_ohm_m2": 17.8}, "structure": {"cell": {"a": 3.613, "b": 4.128, "c": 4.155}, "sites": [["Sc", "1a", 0, 0, 0], ["Ir", "1f", 0.5, 0.5, 0], ["Pt", "1d", 0.5, 0, 0.5], ["Ga", "1g", 0, 0.5, 0.5]], "relaxed_in": "r²SCAN", "starting_structure": "a calculated one from the Alexandria database"}, "ground_state": {"method": "r²SCAN", "program": "dft", "energy_above_hull_meV_per_atom": 61, "magnetic_order": "none"}, "notes_on_the_results": {"notes": ["The plasma frequency is 7.72 eV along a, 4.30 along b and 4.29 along c, with a root mean square of 5.67. On their own k-mesh, these sums have 0.41 states per eV and atom at the Fermi level.", "The resistivity times λ is 6.41 × 10⁻¹⁶ Ω m² along a, 17.7 along c and 17.8 along b, with a harmonic mean of 11.2."]}, "run_times": {"this_property": ["r²SCAN single point with band energies, 4 runs (4 atoms, 672 k-points): from 10 s (bands at 205 k-points) to 12 s (bands at 320 k-points) on 4 vCPUs (AMD EPYC), summing to 44 s.", "r²SCAN single point with band energies (4 atoms, 672 k-points, bands at 1,296 k-points): 8 s on 16 vCPUs (AMD EPYC).", "BoltzTraP2, band interpolation and Boltzmann transport, 3 runs (4 atoms, 5 bands): from 9 s (504 irreducible k-points) to 15 s (1,296 irreducible k-points) on 4 vCPUs (AMD EPYC), summing to 35 s.", "Together these used 7.4 vCPU-minutes."]}}